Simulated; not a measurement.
{"formula": "Cs3Pb2SnCl9", "space_group": "P-3m1", "property": "Bader charges", "method": {"name": "r²SCAN+rVV10, with Bader's analysis of the density", "program": "our DFT code", "known_error": "In our tests on over 100 crystals, our DFT code's and VASP's mean charges of an element differed by 0.01 e in the median, and by about 0.3 e at most, in perchlorates, where our DFT code's match a calculation with all the electrons."}, "notes": ["A Bader charge is not an oxidation state: in a salt it's usually smaller, and in an alloy it also counts how the atoms share the space.", "Our own script averages the atoms' charges, and gives any maximum of the density on a bond between two like atoms of a non-metal or metalloid to those atoms.", "The values leave out spin–orbit coupling.", "The remaining notes are on the crystal's structure and ground state.", "Without spin–orbit coupling, the gap in r²SCAN+rVV10 of a compound of Pb, Bi or Po can be far wider than the real one, as it is in PbTe and Bi₂Te₃.", "With spin–orbit coupling a gap in r²SCAN+rVV10 is usually too narrow, so it needn't be nearer the real one than the gap without."], "values": {"mean_charges_e": {"Cs": 0.9, "Pb": 1.3, "Sn": 1.36, "Cl": -0.74}, "mean_basin_volumes_Å3": {"Cs": 43.2, "Pb": 22.8, "Sn": 20.5, "Cl": 36.0}}, "structure": {"cell": {"a": 7.91, "c": 9.687}, "sites": [["Cs", "1a", 0, 0, 0], ["Cs", "2d", "1/3", "2/3", 0.3334], ["Pb", "2d", "1/3", "2/3", 0.8305], ["Sn", "1b", 0, 0, 0.5], ["Cl", "3e", 0.5, 0, 0], ["Cl", "6i", 0.1646, 0.8354, 0.6641]], "relaxed_in": "r²SCAN+rVV10", "starting_structure": "a calculated one from the Alexandria database"}, "ground_state": {"method": "r²SCAN+rVV10", "program": "our DFT code", "energy_above_hull_meV_per_atom": 28, "magnetic_order": "none"}, "run_times": {"this_property": ["Our DFT code, r²SCAN+rVV10 single point with Bader charges (15 atoms, 100 k-points): 65 s on 4 vCPUs (Intel Xeon)."]}}